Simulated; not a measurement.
{"formula": "MgAg4Ga2", "space_group": "I4/mmm", "property": "plasma frequency and Fermi velocity", "method": {"name": "r²SCAN", "program": "The DFT code and BoltzTraP2 26.3.1", "known_error": "In our tests on 28 metals, its plasma frequencies missed the measured ones by 13% in the median and were mostly too high, most of all in the magnets Fe and FeSn, at 1.7 and 2.6 times the measured."}, "notes": ["BoltzTraP2 interpolated the bands from 1305 irreducible k-points. The sums over the Fermi surface are at 300 K, without spin–orbit coupling. The plasma frequency is Drude's, unscreened. All electrons are taken to have one mean free path λ, which isn't calculated. Correlations that make electrons heavier are left out."], "structure": {"cell": {"a": 6.859, "c": 5.296}, "sites": [["Mg", "2a", 0, 0, 0], ["Ag", "8h", 0.2983, 0.2983, 0], ["Ga", "4d", 0, 0.5, 0.25]], "relaxed_in": "r²SCAN", "starting_structure": "a calculated one from the Alexandria database"}, "values": {"plasma_frequency_eV": 6.55, "rms_fermi_velocity_1e5_m_per_s": 10.8, "resistivity_times_mean_free_path_1e-16_ohm_m2": 13.2, "lowest_plasma_frequency_eV": 6.03, "highest_plasma_frequency_eV": 6.79, "resistivity_times_mean_free_path_along_best_axis_1e-16_ohm_m2": 12.1, "resistivity_times_mean_free_path_along_worst_axis_1e-16_ohm_m2": 16.0}, "ground_state": {"method": "r²SCAN", "program": "dft", "energy_above_hull_meV_per_atom": 94, "magnetic_order": "none"}, "notes_on_the_results": {"notes": ["The plasma frequency is 6.79 eV in the ab plane and 6.03 along c, with a root mean square of 6.55. On their own k-mesh, these sums have 0.25 states per eV and atom at the Fermi level.", "The resistivity times λ is 12.1 × 10⁻¹⁶ Ω m² in the ab plane and 16.0 along c, with a harmonic mean of 13.2.", "The remaining notes are on the crystal's structure and ground state.", "The crystal's relaxation began in space group C2/m with 7 atoms in the primitive cell, and ended within 0.03 Å of the higher symmetry of space group I4/mmm."]}, "run_times": {"this_property": ["r²SCAN single point with band energies, 5 runs (7 atoms, 320 k-points): from 5 s (bands at 185 k-points) to 17 s (bands at 320 k-points) on 16 vCPUs, summing to 54 s.", "BoltzTraP2, band interpolation and Boltzmann transport, 3 runs (7 atoms, 5 bands): from 13 s (185 irreducible k-points) to 18 s (1,305 irreducible k-points) on 4 vCPUs (AMD EPYC), summing to 46 s.", "Together these used 17 vCPU-minutes."]}}